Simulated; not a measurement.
{"formula": "Cu2ZnSnS4", "space_group": "P-42c", "property": "electronic permittivity and Born charges", "method": {"name": "HSE06 perturbation theory, with the ions held, on the structure from r²SCAN", "program": "dft", "known_error": "In our tests of HSE06 on 19 crystals without moments, the electronic permittivity was typically 2% from the measured one, and at worst 35% too low."}, "notes": ["The indices and the reflectance, at normal incidence, hold well below the gap and above the vibrations, and the polarisability is by Clausius and Mossotti's relation. A single permittivity is a mean over directions, and the single index and the reflectance follow from the mean electronic permittivity. The principal indices are listed lowest first, and the birefringence is their spread.", "Tensors have x along a and y in the plane of a and b, and a Born tensor is that of the atom at its site's listed position, with a row for each direction of the field. An element's sites are numbered in the structure's order.", "The structure's stability wasn't tested in HSE06.", "The values leave out spin–orbit coupling.", "The remaining notes are on the crystal's structure and ground state.", "r²SCAN puts Cu's and Ag's filled d levels too high, so such a compound's gap is typically 0.6 to 1.1 eV too narrow, and can close."], "caution": "Some of these results are doubtful; see the notes after them.", "values": {"electronic_permittivity": 7.05, "refractive_index": 2.65, "principal_refractive_indices": [2.644, 2.66, 2.66], "birefringence": 0.016, "reflectance_below_the_gap": 0.205, "electronic_polarisability_Å3_per_formula_unit": 25.3, "electronic_permittivity_tensor": [[7.07, 0, 0], [0, 7.07, 0], [0, 0, 6.99]], "born_charges_e": [{"site": "Cu1", "mean": 0.79, "tensor": [[0.79, 0, 0], [0, 0.78, 0], [0, 0, 0.79]]}, {"site": "Cu2", "mean": 0.79, "tensor": [[0.79, 0.16, 0], [-0.16, 0.79, 0], [0, 0, 0.78]]}, {"site": "Zn", "mean": 2.08, "tensor": [[1.99, 0.34, 0], [-0.34, 1.99, 0], [0, 0, 2.27]]}, {"site": "Sn", "mean": 3.18, "tensor": [[3.2, 0, 0], [0, 3.13, 0], [0, 0, 3.22]]}, {"site": "S", "mean": -1.71, "tensor": [[-1.57, 0.25, -0.14], [0, -1.79, 0.54], [0.03, 0.53, -1.77]]}]}, "measured": ["Measured on ZnCu2SnS4 (I-4): electronic permittivity 7.2 (room-temperature ellipsometry).", "Measured on Cu2ZnSnS4 (I-4): electronic permittivity 6.95 (Sellmeier extrapolation to infinite wavelength, spectroscopic ellipsometry).", "Measured on Cu2ZnSnS4 (I-4): refractive index 1.912 (at 193.7 nm, 300 K, spectroscopic ellipsometry).", "Measured on Cu2ZnSnS4 (I-4): refractive index 2.715 (at 400 nm, 300 K, spectroscopic ellipsometry).", "Measured on Cu2ZnSnS4 (I-4): refractive index 2.812 (at 619.9 nm, 300 K, spectroscopic ellipsometry)."], "structure": {"cell": {"a": 5.414, "c": 10.822}, "sites": [["Cu", "2b", 0.5, 0, 0.25], ["Cu", "2e", 0, 0, 0], ["Zn", "2f", 0.5, 0.5, 0], ["Sn", "2d", 0, 0.5, 0.25], ["S", "8n", 0.235, 0.2571, 0.6209]], "relaxed_in": "r²SCAN", "starting_structure": "a calculated one from the Open Quantum Materials Database"}, "ground_state": {"method": "r²SCAN", "program": "dft", "energy_above_hull_meV_per_atom": 3, "magnetic_order": "none"}, "notes_on_the_results": {"notes": ["Those differ slightly, which adds to the error of any difference between the runs, and can by itself fail a check.", "The field's first k-mesh was too coarse, so HSE06's response is from a finer one.", "Where the gap without exact exchange is narrow or closed, as it is here, HSE06's electronic permittivity can be far off."]}, "run_times": {"this_property": ["HSE06 single point (16 atoms, 32 k-points): 44 s on 16 vCPUs (Intel Xeon).", "HSE06 DFPT permittivity and Born charges with their ground state (16 atoms, 32 k-points): 17 min on 32 vCPUs (Intel Xeon).", "HSE06 DFPT permittivity and Born charges with their ground state (16 atoms, 128 k-points, further k-points of its own for the field's response): 13 min on 32 vCPUs (Intel Xeon).", "Together these used 16 vCPU-hours."]}}